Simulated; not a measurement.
{"formula": "AgBi2SbS6", "space_group": "R3", "property": "Pockels effect", "method": {"name": "r²SCAN perturbation theory for χ⁽²⁾, the Raman tensors and the Born charges, and r²SCAN+rVV10 finite displacements for the vibrations at Γ, in a clamped cell at 0 K and at low optical frequency", "program": "The DFT code, with our own scripts for combining those by Veithen, Gonze and Ghosez's formula", "known_error": "In our tests on three crystals whose gaps in r²SCAN are under 1.5 eV, CdSe's r was 0.9 times the measured one, GaAs's 1.4 times, and CuCl's had the wrong sign."}, "notes": ["r is in Voigt's notation, with x along a and z along c. Symmetry gives the entries that aren't listed, and all change sign in the inverted crystal.", "Each largest value is over all polarisations of the light and directions of the field. The field's sense, which isn't given, is the one that makes r positive, and its parts' signs follow that.", "A field E changes the refractive index n by −n³rE/2.", "Where a cation has a lone pair, as Pb, Bi and Sn can, r²SCAN can greatly overstate the polar distortion, as it did in PbTiO₃ and Sn₂P₂S₆.", "The tests that give the known error had no compound of Bi.", "The values leave out spin–orbit coupling.", "The remaining notes are on the crystal's structure and ground state.", "r²SCAN+rVV10 puts Cu's and Ag's filled d levels too high, so such a compound's gap is typically 0.6 to 1.1 eV too narrow, and can close."], "structure": {"cell": {"a": 6.931, "c": 17.429}, "sites": [["Ag", "3a", 0, 0, 0], ["Bi", "3a", 0, 0, 0.2288], ["Bi", "3a", 0, 0, 0.7499], ["Sb", "3a", 0, 0, 0.4355], ["S", "9b", 0.0057, 0.4038, 0.1815], ["S", "9b", 0.0588, 0.6799, 0.0072]], "relaxed_in": "r²SCAN+rVV10", "starting_structure": "a calculated one from the Alexandria database"}, "values": {"largest_r_pm_per_V": 9.21, "largest_n3r_pm_per_V": 342, "largest_n3r_over_the_permittivity_along_the_field_pm_per_V": 11.6, "of_the_largest_r": {"light_polarised": "at θ = 65° from z and φ = −48° from x", "field": "at θ = 58° from z and φ = −26° from x", "electrons_part_pm_per_V": 0.57, "ions_part_pm_per_V": 8.65, "clamped_permittivity_along_the_field": 31.2, "vibrations_that_give_most": [{"frequency_cm-1": 47, "part_pm_per_V": 3.49, "kinetic_energy": "77% on Bi and 11% on Ag"}, {"frequency_cm-1": 105, "part_pm_per_V": 1.19, "kinetic_energy": "56% on Bi, 25% on S and 19% on Sb"}, {"frequency_cm-1": 144, "part_pm_per_V": 0.98, "kinetic_energy": "98% on S"}]}, "of_the_largest_n3r_over_the_permittivity": {"light_polarised": "at θ = 69° from z and φ = −47° from x", "field": "at θ = 38° from z and φ = −27° from x", "refractive_index": 3.342, "r_pm_per_V": 8.65, "electrons_part_pm_per_V": 0.36, "ions_part_pm_per_V": 8.29, "clamped_permittivity_along_the_field": 27.9, "vibrations_that_give_most": [{"frequency_cm-1": 47, "part_pm_per_V": 2.57, "kinetic_energy": "77% on Bi and 11% on Ag"}, {"frequency_cm-1": 105, "part_pm_per_V": 1.71, "kinetic_energy": "56% on Bi, 25% on S and 19% on Sb"}]}, "r_pm_per_V": {"r33": 5.23, "r22": 5.21, "r13": 4.85, "r11": -3.3, "r51": 3.29, "r41": -1.37}, "electrons_parts_pm_per_V": {"r33": 1.38, "r22": 0.9, "r13": -0.48, "r11": -1.19, "r51": -0.53, "r41": 0.0}, "ions_parts_pm_per_V": {"r33": 3.85, "r22": 4.31, "r13": 5.33, "r11": -2.11, "r51": 3.83, "r41": -1.37}, "refractive_indices_for_light_polarised": {"across c": 3.367, "along c": 3.182}}, "ground_state": {"method": "r²SCAN+rVV10", "program": "dft", "energy_above_hull_meV_per_atom": 69, "magnetic_order": "none"}, "notes_on_the_results": {"notes": ["The electrons' response keeps r²SCAN's own gap, which is about 0.9 eV on its k-mesh, though a mesh can miss the band edges. The cell is clamped, as above its acoustic resonances, so the part that a piezoelectric strain adds is left out.", "The product n³r is largest for about the same light and field as r."]}, "run_times": {"this_property": ["r²SCAN DFPT Raman tensors and χ⁽²⁾ with their ground state (10 atoms, 4×4×4 k-mesh, 7×7×7 k-mesh for the density and further k-points of its own for the field's response): 5.9 min on 16 vCPUs (Intel Xeon).", "r²SCAN+rVV10 finite-difference Γ-point phonons with their ground state (10 atoms, 98 k-points): 2.8 min on 16 vCPUs (Intel Xeon).", "r²SCAN DFPT permittivity and Born charges with their ground state (10 atoms, 98 k-points, further k-points of its own for the field's response): 26 s on 16 vCPUs (Intel Xeon).", "Together these used 2.4 vCPU-hours."]}}